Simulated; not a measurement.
{"formula": "InAl7N8", "space_group": "Cm", "property": "a dopant's or impurity's charge states, levels and formation energy", "of": {"defect": "Pd on Al's site", "site": ["Al", "2a", 0.0872, 0, 0.6678]}, "series": ["Guests on Al's site in InAl7N8 (Cm)", "Pd on Al's site in different crystals"], "results": {"r²SCAN": {"method": {"name": "r²SCAN supercell at one k-point, searched from several starting structures in PBEsol, corrected for its size, and set against HSE06's band edges, with the energies of the states that are stable or nearly so from a larger supercell of 128 atoms", "program": "VASP 6.6.1 for the supercells and the alignment of the band edges, and our DFT code for the host's permittivities, gap in HSE06 and competing phases, with our own scripts for the search, the relaxations and the size correction", "known_error": "As it's run here, against 33 measured levels of 4d and 5d metals on a site (21 in Si or Ge), this method was 0.18 eV off on average, or 14% of the gap (35% at worst), and mostly too high, where guessing mid-gap is 26% off. Any that it didn't find in the gap (5) count as at its edge. That passed our mark. The tests of the method as it's run here weren't blind: the calculation, and our rules for which values count, were refined after results on those cases had been seen, though nothing was fitted to them. Formation energies were checked only for 8 interstitial 3d metals in Si, and were 0.43 eV (16%) from measured ones on average, and mostly too low.", "formation_energies": "They are VASP's, all lowered by 0.03 eV, which is our DFT code's difference from it on single points at a charge of 0, each with its own elements. That is because VASP's PAW files here are lighter."}, "values": {"host_band_gap_in_HSE06_eV": 4.53, "stable_charges": [2, 1, 0, -1, -2, -3], "transition_levels": [{"charges": "+2/+1", "above_valence_band_eV": 0.25, "below_conduction_band_eV": 4.28}, {"charges": "+1/0", "above_valence_band_eV": 1.19, "below_conduction_band_eV": 3.34}, {"charges": "0/-1", "above_valence_band_eV": 2.4, "below_conduction_band_eV": 2.13}, {"charges": "-1/-2", "above_valence_band_eV": 3.38, "below_conduction_band_eV": 1.15}, {"charges": "-2/-3", "above_valence_band_eV": 4.14, "below_conduction_band_eV": 0.39}], "formation_energy_with_fermi_level_at_valence_band_top_eV": {"+3": 4.3, "+2": 4.08, "+1": 4.33, "0": 5.52, "-1": 7.92, "-2": 11.3, "-3": 15.44}, "formation_energy_with_fermi_level_in_mid_gap_eV": 5.52, "growth_for_these_energies": {"chemical_potentials_from_elements_at_0_K_eV": {"Pd": -1.53, "Al": -3.06}, "in_equilibrium_with": ["the phases into which the crystal would decompose, in its place", "elemental In", "solid InN from the Materials Project", "solid Pd₃In₇ from the Materials Project", "solid AlN from the Materials Project"]}, "unpaired_electrons": {"+2": 1, "+1": 2, "0": 3, "-1": 2, "-2": 1, "-3": 0}, "capture_of_a_carrier": {"charge_before": -1, "captures": "hole", "zero_phonon_line_eV": 2.4, "relaxation_energy_eV": 0.46, "mean_phonon_energy_meV": 72, "huang_rhys_factor": 6.5, "classical_barrier_to_nonradiative_capture_eV": 2.02, "emission_peak_if_radiative_eV": 1.94, "emission_width_at_300_K_eV": 0.46}}, "bader_charges": {"method": "Bader's partition of r²SCAN's density in our DFT code, on VASP's structures and spins, in units of e. They are usually much smaller than formal charges.", "by_the_cell's_charge": {"+2": {"guest": 0.96, "atom_that_it_replaces": 2.49, "nearest_neighbours": [{"element": "N", "count": 4, "mean_charge": -1.77, "in_the_perfect_crystal": -2.44}]}, "+1": {"guest": 0.85, "atom_that_it_replaces": 2.49, "nearest_neighbours": [{"element": "N", "count": 4, "mean_charge": -1.9, "in_the_perfect_crystal": -2.44}]}, "0": {"guest": 0.73, "atom_that_it_replaces": 2.49, "nearest_neighbours": [{"element": "N", "count": 4, "mean_charge": -2.03, "in_the_perfect_crystal": -2.44}]}, "−1": {"guest": 0.52, "atom_that_it_replaces": 2.49, "nearest_neighbours": [{"element": "N", "count": 4, "mean_charge": -2.15, "in_the_perfect_crystal": -2.44}]}, "−2": {"guest": 0.2, "atom_that_it_replaces": 2.49, "nearest_neighbours": [{"element": "N", "count": 4, "mean_charge": -2.25, "in_the_perfect_crystal": -2.44}]}, "−3": {"guest": -0.32, "atom_that_it_replaces": 2.49, "nearest_neighbours": [{"element": "Al", "count": 1, "mean_charge": 2.49, "in_the_perfect_crystal": 2.5}, {"element": "N", "count": 4, "mean_charge": -2.3, "in_the_perfect_crystal": -2.44}]}}}, "second_code": {"method": "Our DFT code repeated the stable states in r²SCAN as single points on VASP's structures and spins, with its own PAW files and its own energies of the elements. It then searched each for a lower electronic state, with the spin free and the atoms held. The structures, the band edges, any change in a larger supercell and any hydrogen-like estimate are taken from the first calculation, so those aren't checked.", "levels_above_valence_band": {"(+2/+1)": {"VASP_eV": 0.25, "dft_eV": 0.26, "difference_as_percent_of_the_gap": 0.3}, "(+1/0)": {"VASP_eV": 1.19, "dft_eV": 1.19, "difference_as_percent_of_the_gap": 0.1}, "(0/−1)": {"VASP_eV": 2.4, "dft_eV": 2.39, "difference_as_percent_of_the_gap": -0.2}, "(−1/−2)": {"VASP_eV": 3.38, "difference_as_percent_of_the_gap": -0.4}, "(−2/−3)": {"VASP_eV": 4.14, "dft_eV": 4.16, "difference_as_percent_of_the_gap": 0.2}}, "formation_energy_from_the_elements_in_mid_gap": {"VASP_eV": 7.08, "dft_eV": 7.04, "difference_as_percent": -0.5}, "search_by_charge": {"+2": "It found no state more than 0.05 eV lower.", "+1": "It found no state more than 0.05 eV lower.", "0": "It found no state more than 0.05 eV lower.", "−1": "It found no state more than 0.05 eV lower.", "−2": "It found no state more than 0.05 eV lower.", "−3": "It found no state more than 0.05 eV lower."}}, "g0w0": {"method": "Our DFT code ran G₀W₀ from r²SCAN, without spin–orbit coupling, on the host's own cell, with a k-mesh of 3×3×3, and on the defect's closed shells, with the supercell's 64 sites and one k-point. A closed shell's quasiparticle gives the level with the atoms held, and our own code corrects that for the cell's size, taking its charge as a point. VASP's energy of the relaxation that follows is added where an electron leaves, and subtracted where one arrives. A level that takes several electrons at once is the mean of its steps. These levels weren't converged in the cell's size or checked against measurements, and a d or f level can depend strongly on the functional from which G₀W₀ starts.", "host's_gap_eV": 5.17, "levels": {"(−2/−3)": {"r²SCAN's_level_as_percent_of_HSE06's_gap": 92, "G₀W₀'s_level_above_its_valence_band_eV": 4.45, "as_percent_of_its_gap": 86, "steps": [{"from_charge": -3, "to_charge": -2, "G₀W₀'s_level_with_the_atoms_held_eV": 3.79, "r²SCAN's_relaxation_energy_eV": 0.61, "change_in_a_larger_supercell_eV": 0.05}]}}}}, "HSE06": {"method": {"name": "HSE06 supercell at one k-point, with the atoms relaxed from where r²SCAN left them after a search in PBEsol, and corrected for its size, with r²SCAN's changes of energy in a larger supercell of 128 atoms", "program": "Our DFT code, after the semilocal runs in VASP 6.6.1, with our own scripts for the search, the relaxations and the size correction", "known_error": "As it's run here, against 33 measured levels of 4d and 5d metals on a site (21 in Si or Ge), this method was 0.12 eV off on average, or 10% of the gap (32% at worst), and mostly too high, where guessing mid-gap is 26% off. Any that it didn't find in the gap (6) count as at its edge. That passed our mark. The tests of the method as it's run here weren't blind: the calculation, and our rules for which values count, were refined after results on those cases had been seen, though nothing was fitted to them."}, "values": {"host_band_gap_eV": 4.54, "stable_charges": [1, 0, -1, -2, -3], "transition_levels": [{"charges": "+1/0", "above_valence_band_eV": 0.89, "below_conduction_band_eV": 3.65}, {"charges": "0/-1", "above_valence_band_eV": 2.12, "below_conduction_band_eV": 2.42}, {"charges": "-1/-2", "above_valence_band_eV": 3.14, "below_conduction_band_eV": 1.4}, {"charges": "-2/-3", "above_valence_band_eV": 4.12, "below_conduction_band_eV": 0.42}], "capture_of_a_carrier": {"charge_before": 0, "captures": "electron", "zero_phonon_line_eV": 2.42, "relaxation_energy_eV": 0.53, "mean_phonon_energy_meV": 80, "huang_rhys_factor": 6.6, "classical_barrier_to_nonradiative_capture_eV": 1.71, "emission_peak_if_radiative_eV": 1.9, "emission_width_at_300_K_eV": 0.51}}}, "DD-RSH-CAM": {"method": {"name": "DD-RSH-CAM supercell at one k-point, with the atoms relaxed from where r²SCAN left them after a search in PBEsol, and corrected for its size, with r²SCAN's changes of energy in a larger supercell of 128 atoms", "program": "Our DFT code, after the semilocal runs in VASP 6.6.1, with our own scripts for the search, the relaxations and the size correction", "known_error": "As it's run here, against 31 measured levels of 4d and 5d metals on a site (21 in Si or Ge), this method was 0.17 eV off on average, or 13% of the gap (32% at worst), and mostly too high, where guessing mid-gap is 25% off. Any that it didn't find in the gap (6) count as at its edge. That passed our mark. It gave no value for 2 more. The tests of the method as it's run here weren't blind: the calculation, and our rules for which values count, were refined after results on those cases had been seen, though nothing was fitted to them."}, "values": {"host_band_gap_eV": 5.22, "stable_charges": [2, 1, 0, -1, -2, -3], "transition_levels": [{"charges": "+2/+1", "above_valence_band_eV": 0.14, "below_conduction_band_eV": 5.07}, {"charges": "+1/0", "above_valence_band_eV": 1.16, "below_conduction_band_eV": 4.05}, {"charges": "0/-1", "above_valence_band_eV": 2.55, "below_conduction_band_eV": 2.66}, {"charges": "-1/-2", "above_valence_band_eV": 3.64, "below_conduction_band_eV": 1.58}, {"charges": "-2/-3", "above_valence_band_eV": 4.9, "below_conduction_band_eV": 0.31}], "capture_of_a_carrier": {"charge_before": 0, "captures": "electron", "zero_phonon_line_eV": 2.66, "relaxation_energy_eV": 0.56, "mean_phonon_energy_meV": 82, "huang_rhys_factor": 6.8, "classical_barrier_to_nonradiative_capture_eV": 1.99, "emission_peak_if_radiative_eV": 2.11, "emission_width_at_300_K_eV": 0.52}}}}, "formation_energy_from_the_elements_in_mid_gap": {"about": "The guest comes from its element at 0 K, and any atom that it replaces returns to its own, so no compound limits their chemical potentials. The Fermi level is in the middle of HSE06's gap, and each method has its own lowest charge there. The elements have r²SCAN's structures and magnetic orders in each method, but for weak moments and moves worth under 0.05 eV, and any change that r²SCAN found in a larger supercell is added in each. Unless it's noted otherwise, the r²SCAN and rev-vdW-DF2 values are VASP's, shifted by our DFT code's difference from it on single points in r²SCAN. The HSE06 value comes from the same code and supercells as its levels, with no dispersion forces. The rev-vdW-DF2 value comes from single points in VASP on r²SCAN's structures and spins, at each charge within 0.5 eV of the lowest in r²SCAN. HSE06's and rev-vdW-DF2's formation energies haven't been checked against measurements. The charge in mid-gap is 0 in r²SCAN, −1 in HSE06, 0 in rev-vdW-DF2. HSE06's value rests on elemental Pd, and a hybrid is poorly suited to a metal with partly filled d bands.", "r²SCAN": {"program": "VASP, shifted towards our DFT code", "charge": 0, "energy_eV": 7.04}, "HSE06": {"program": "our DFT code", "charge": -1, "energy_eV": 6.8, "by_charge_with_fermi_level_at_valence_band_top_eV": {"+1": 6.06, "0": 6.95, "−1": 9.07, "−2": 12.21, "−3": 16.33}}, "rev-vdW-DF2": {"program": "VASP, shifted towards our DFT code", "charge": 0, "energy_eV": 7.05}, "agreement": {"on_the_sign": "they agree", "spread_eV": 0.25, "spread_as_percent_of_the_mean_size": 4}}, "explaining_quantities": {"about": "These are for the first supercell, and the charges that came out stable, except those whose energy is only an estimate. Each functional relaxes from the last one's structure, and stops once it's predicted to gain under 8 meV more (16 in r²SCAN, after its first step), so distances may be a few hundredths of an Å off its own minimum, or still the last one's. One k-point can split bonds that should be equal, by as much as 6% for a soft centre in a narrow gap, and so a splitting of that size doesn't show a real distortion. A guest's move off its site may be false too. Orbitals are Kohn–Sham ones at the supercell's one k-point, which misses the band edges, and count from that functional's own valence-band top with no correction for the cell's charge, so they aren't transition levels. The nearest atoms needn't all be bonded.", "host_band_edges_on_r²SCAN's_structure_with_the_mean_potentials_aligned": {"r²SCAN": {"valence_band_top_eV": 0.0, "conduction_band_bottom_eV": 3.81}, "HSE06": {"valence_band_top_eV": -0.63, "conduction_band_bottom_eV": 3.9}}, "host_static_permittivity_in_r²SCAN_principal_values": [8.3, 8.3, 9.5], "r²SCAN": {"moments_and_shares": "within VASP's atomic spheres", "nearest_atoms_of_the_replaced_atom_Å": {"N": [1.89, 1.92, 1.92, 1.92]}, "by_charge": {"+2": {"nearest_atoms_Å": {"N": [2.0, 2.01, 2.03, 2.03]}, "guest_off_its_site_Å": 0.01, "largest_move_of_a_host_atom_Å": 0.12, "the_cell's_moment_μB": 1, "moment_on_the_guest_μB": 0.4, "highest_filled_orbital": {"eV": -0.04, "percent_on_the_guest": 37}, "lowest_empty_orbital": {"eV": 0.42, "percent_on_the_guest": 44}}, "+1": {"nearest_atoms_Å": {"N": [2.02, 2.03, 2.12, 2.12]}, "guest_off_its_site_Å": 0.02, "largest_move_of_a_host_atom_Å": 0.19, "the_cell's_moment_μB": 2, "moment_on_the_guest_μB": 0.82, "highest_filled_orbital": {"eV": 0.28, "percent_on_the_guest": 42}, "lowest_empty_orbital": {"eV": 0.85, "percent_on_the_guest": 46}}, "0": {"nearest_atoms_Å": {"N": [2.12, 2.12, 2.12, 2.14]}, "guest_off_its_site_Å": 0.04, "largest_move_of_a_host_atom_Å": 0.22, "the_cell's_moment_μB": 3, "moment_on_the_guest_μB": 1.32, "highest_filled_orbital": {"eV": 0.68, "percent_on_the_guest": 42}, "lowest_empty_orbital": {"eV": 1.58, "percent_on_the_guest": 59}}, "-1": {"nearest_atoms_Å": {"N": [2.16, 2.19, 2.19, 2.19]}, "guest_off_its_site_Å": 0.06, "largest_move_of_a_host_atom_Å": 0.29, "the_cell's_moment_μB": 2, "moment_on_the_guest_μB": 1.04, "highest_filled_orbital": {"eV": 1.57, "percent_on_the_guest": 64}, "lowest_empty_orbital": {"eV": 2.12, "percent_on_the_guest": 67}}, "-2": {"nearest_atoms_Å": {"N": [2.19, 2.21, 2.32, 2.32]}, "guest_off_its_site_Å": 0.11, "largest_move_of_a_host_atom_Å": 0.37, "the_cell's_moment_μB": 1, "moment_on_the_guest_μB": 0.62, "highest_filled_orbital": {"eV": 2.15, "percent_on_the_guest": 71}, "lowest_empty_orbital": {"eV": 2.74, "percent_on_the_guest": 73}}, "-3": {"nearest_atoms_Å": {"N": [2.22, 2.31, 2.32, 2.52], "Al": [2.7, 2.72]}, "guest_off_its_site_Å": 0.46, "largest_move_of_a_host_atom_Å": 0.59, "the_cell's_moment_μB": 0, "highest_filled_orbital": {"eV": 2.39, "percent_on_the_guest": 73}, "lowest_empty_orbital": {"eV": 4.76, "percent_on_the_guest": 5}}}}, "HSE06": {"moments_and_shares": "Hirshfeld's and Voronoi's, in our DFT code", "nearest_atoms_of_the_replaced_atom_Å": {"N": [1.89, 1.92, 1.92, 1.92]}, "by_charge": {"+1": {"nearest_atoms_Å": {"N": [1.98, 1.99, 2.1, 2.1]}, "guest_off_its_site_Å": 0.02, "largest_move_of_a_host_atom_Å": 0.17, "the_cell's_moment_μB": 2, "moment_on_the_guest_μB": 0.82, "highest_filled_orbital": {"eV": 0.09, "percent_on_the_guest": 24}, "lowest_empty_orbital": {"eV": 1.72, "percent_on_the_guest": 36}}, "0": {"nearest_atoms_Å": {"N": [2.09, 2.1, 2.1, 2.11]}, "guest_off_its_site_Å": 0.03, "largest_move_of_a_host_atom_Å": 0.19, "the_cell's_moment_μB": 3, "moment_on_the_guest_μB": 1.41, "highest_filled_orbital": {"eV": 0.53, "percent_on_the_guest": 26}, "lowest_empty_orbital": {"eV": 2.45, "percent_on_the_guest": 45}}, "-1": {"nearest_atoms_Å": {"N": [2.14, 2.16, 2.16, 2.16]}, "guest_off_its_site_Å": 0.04, "largest_move_of_a_host_atom_Å": 0.26, "the_cell's_moment_μB": 2, "moment_on_the_guest_μB": 1.13, "highest_filled_orbital": {"eV": 1.33, "percent_on_the_guest": 41}, "lowest_empty_orbital": {"eV": 3.11, "percent_on_the_guest": 54}}, "-2": {"nearest_atoms_Å": {"N": [2.18, 2.18, 2.31, 2.31]}, "guest_off_its_site_Å": 0.1, "largest_move_of_a_host_atom_Å": 0.36, "the_cell's_moment_μB": 1, "moment_on_the_guest_μB": 0.68, "highest_filled_orbital": {"eV": 1.93, "percent_on_the_guest": 50}, "lowest_empty_orbital": {"eV": 3.93, "percent_on_the_guest": 60}}, "-3": {"nearest_atoms_Å": {"N": [2.21, 2.29, 2.3, 2.52], "Al": [2.71, 2.74]}, "guest_off_its_site_Å": 0.45, "largest_move_of_a_host_atom_Å": 0.57, "the_cell's_moment_μB": 0, "highest_filled_orbital": {"eV": 2.34, "percent_on_the_guest": 55}, "lowest_empty_orbital": {"eV": 5.53, "percent_on_the_guest": 3}}}}, "DD-RSH-CAM": {"moments_and_shares": "Hirshfeld's and Voronoi's, in our DFT code", "nearest_atoms_of_the_replaced_atom_Å": {"N": [1.89, 1.92, 1.92, 1.92]}, "by_charge": {"+2": {"nearest_atoms_Å": {"N": [1.97, 1.98, 1.98, 1.99]}, "guest_off_its_site_Å": 0.03, "largest_move_of_a_host_atom_Å": 0.12, "the_cell's_moment_μB": 1, "moment_on_the_guest_μB": 0.36, "highest_filled_orbital": {"eV": -0.27, "percent_on_the_guest": 0}, "lowest_empty_orbital": {"eV": 2.13, "percent_on_the_guest": 35}}, "+1": {"nearest_atoms_Å": {"N": [1.98, 1.98, 2.12, 2.12]}, "guest_off_its_site_Å": 0.02, "largest_move_of_a_host_atom_Å": 0.18, "the_cell's_moment_μB": 2, "moment_on_the_guest_μB": 0.84, "highest_filled_orbital": {"eV": -0.11, "percent_on_the_guest": 14}, "lowest_empty_orbital": {"eV": 2.6, "percent_on_the_guest": 36}}, "0": {"nearest_atoms_Å": {"N": [2.08, 2.1, 2.1, 2.11]}, "guest_off_its_site_Å": 0.03, "largest_move_of_a_host_atom_Å": 0.19, "the_cell's_moment_μB": 3, "moment_on_the_guest_μB": 1.48, "highest_filled_orbital": {"eV": 0.31, "percent_on_the_guest": 19}, "lowest_empty_orbital": {"eV": 3.52, "percent_on_the_guest": 47}}, "-1": {"nearest_atoms_Å": {"N": [2.16, 2.16, 2.17, 2.17]}, "guest_off_its_site_Å": 0.02, "largest_move_of_a_host_atom_Å": 0.26, "the_cell's_moment_μB": 2, "moment_on_the_guest_μB": 1.25, "highest_filled_orbital": {"eV": 1.21, "percent_on_the_guest": 34}, "lowest_empty_orbital": {"eV": 4.31, "percent_on_the_guest": 57}}, "-2": {"nearest_atoms_Å": {"N": [2.19, 2.19, 2.33, 2.33]}, "guest_off_its_site_Å": 0.09, "largest_move_of_a_host_atom_Å": 0.37, "the_cell's_moment_μB": 1, "moment_on_the_guest_μB": 0.76, "highest_filled_orbital": {"eV": 1.76, "percent_on_the_guest": 45}, "lowest_empty_orbital": {"eV": 5.32, "percent_on_the_guest": 60}}, "-3": {"nearest_atoms_Å": {"N": [2.24, 2.31, 2.33, 2.57], "Al": [2.72, 2.75]}, "guest_off_its_site_Å": 0.46, "largest_move_of_a_host_atom_Å": 0.59, "the_cell's_moment_μB": 0, "highest_filled_orbital": {"eV": 2.32, "percent_on_the_guest": 54}, "lowest_empty_orbital": {"eV": 6.31, "percent_on_the_guest": 2}}}}}, "structure": {"host": {"relaxed_in": "r²SCAN", "relaxed_by": "our DFT code", "cell": {"a": 10.17, "b": 6.315, "c": 7.464, "beta": 132.77}, "sites": [["In", "2a", 0, 0, 0], ["Al", "2a", 0.0872, 0, 0.6678], ["Al", "2a", 0.5008, 0, 0.0076], ["Al", "2a", 0.5767, 0, 0.6676], ["Al", "4b", 0.2497, 0.2528, 0.5039], ["Al", "4b", 0.3373, 0.2498, 0.1753], ["N", "2a", 0.2086, 0, 0.0022], ["N", "2a", 0.277, 0, 0.6695], ["N", "2a", 0.6919, 0, 0.0059], ["N", "2a", 0.7506, 0, 0.6437], ["N", "4b", 0.0273, 0.2674, 0.1858], ["N", "4b", 0.439, 0.2528, 0.5054]], "starting_structure": "an ordered model of a disordered alloy, made by putting other elements into a structure from the Materials Project or the Crystallography Open Database and relaxing it with the learned potential PET-OMat"}, "defect_in_r²SCAN": {"supercell_vectors_Å": [[-5.07, 6.315, 5.478], [5.07, 6.315, -5.478], [-5.1, 6.315, -5.481]], "the_16_nearest_atoms_from_the_guest_by_charge_Å": {"+2": [["N", -0.44, 0.0, 1.95], ["N", 2.01, 0.0, 0.06], ["N", -0.73, -1.62, -0.97], ["N", -0.73, 1.62, -0.97], ["Al", 2.51, 1.65, -0.92], ["Al", 2.51, -1.65, -0.92], ["In", -2.59, 0.0, 1.83], ["Al", 2.52, 0.0, 1.95], ["Al", -0.02, -1.57, -2.78], ["Al", -0.02, 1.57, -2.78], ["Al", -0.08, 3.21, 0.03], ["Al", -0.08, -3.21, 0.03], ["Al", -2.68, 1.57, -0.91], ["Al", -2.68, -1.57, -0.91], ["Al", 0.0, 1.65, 2.83], ["Al", 0.0, -1.65, 2.83]], "+1": [["N", -0.46, 0.0, 1.97], ["N", 2.03, 0.0, 0.03], ["N", -0.75, -1.71, -1.0], ["N", -0.75, 1.71, -1.0], ["Al", 2.49, 1.64, -0.93], ["Al", 2.49, -1.64, -0.93], ["In", -2.59, 0.0, 1.8], ["Al", 2.51, 0.0, 1.92], ["Al", -0.04, -1.59, -2.77], ["Al", -0.04, 1.59, -2.77], ["Al", -0.11, -3.2, -0.01], ["Al", -0.11, 3.2, -0.01], ["Al", -2.66, -1.58, -0.94], ["Al", -2.66, 1.58, -0.94], ["Al", -0.01, 1.64, 2.81], ["Al", -0.01, -1.64, 2.81]], "0": [["N", -0.52, 0.0, 2.05], ["N", -0.78, -1.73, -0.95], ["N", -0.78, 1.73, -0.95], ["N", 2.13, 0.0, 0.07], ["Al", 2.5, 1.62, -0.86], ["Al", 2.5, -1.62, -0.86], ["Al", -0.05, -1.6, -2.69], ["Al", -0.05, 1.6, -2.69], ["Al", 2.5, 0.0, 1.94], ["In", -2.6, 0.0, 1.85], ["Al", -0.12, -3.19, 0.05], ["Al", -0.12, 3.19, 0.05], ["Al", -2.66, -1.58, -0.87], ["Al", -2.66, 1.58, -0.87], ["Al", -0.04, 1.61, 2.86], ["Al", -0.04, -1.61, 2.86]], "-1": [["N", 2.16, 0.0, 0.11], ["N", -0.51, 0.0, 2.13], ["N", -0.85, -1.75, -1.0], ["N", -0.85, 1.75, -1.0], ["Al", 2.46, 1.6, -0.85], ["Al", 2.46, -1.6, -0.85], ["Al", -0.1, 1.6, -2.68], ["Al", -0.1, -1.6, -2.68], ["In", -2.57, 0.0, 1.83], ["Al", 2.47, 0.0, 1.96], ["Al", -0.16, 3.16, 0.03], ["Al", -0.16, -3.16, 0.03], ["Al", -2.69, -1.58, -0.89], ["Al", -2.69, 1.58, -0.89], ["Al", -0.06, 1.6, 2.87], ["Al", -0.06, -1.6, 2.87]], "-2": [["N", 2.18, 0.0, 0.1], ["N", -0.59, 0.0, 2.13], ["N", -0.95, 1.83, -1.05], ["N", -0.95, -1.84, -1.04], ["Al", 2.39, 1.59, -0.85], ["Al", 2.39, -1.6, -0.85], ["Al", 2.41, 0.0, 1.94], ["Al", -0.17, 1.6, -2.68], ["Al", -0.17, -1.61, -2.67], ["Al", -0.22, 3.14, 0.01], ["Al", -0.22, -3.15, 0.01], ["In", -2.62, -0.01, 1.79], ["Al", -0.12, 1.59, 2.84], ["Al", -0.13, -1.6, 2.84], ["Al", -2.75, 1.58, -0.91], ["Al", -2.75, -1.59, -0.91]], "-3": [["N", 2.18, 0.02, 0.42], ["N", -1.22, -1.82, -0.72], ["N", -1.21, 1.85, -0.72], ["N", -0.81, 0.01, 2.38], ["Al", 2.13, -1.57, -0.55], ["Al", 2.13, 1.6, -0.55], ["Al", -0.37, -1.54, -2.31], ["Al", -0.37, 1.57, -2.31], ["Al", 2.2, 0.02, 2.26], ["Al", -0.44, -3.11, 0.31], ["Al", -0.45, 3.14, 0.31], ["N", 1.53, -1.71, -2.33], ["N", 1.53, 1.74, -2.33], ["Al", -3.01, -1.56, -0.6], ["Al", -3.0, 1.59, -0.6], ["N", -1.01, 0.01, -3.32]]}}}, "notes": {"on all the methods": ["Charges from +3 to −3 were calculated, in a supercell of 64 atoms whose images lie 9.8 Å apart. There, at one mean-value k-point, away from Γ, VASP relaxed 177 defect structures with PBEsol, and then, with r²SCAN, the best at each charge that the defect held. A relaxation stops, often at its first step in the second functional, once it is predicted to gain under 4 meV more in the first or 8 meV in the second (16 after its first step), and that gain is counted. One that runs out of steps may have up to 50 meV left. The size correction (after Kumagai and Oba) uses a static permittivity of 8.3 to 9.5 by axis. Of the structures in PBEsol, 36 began from random distortions on the reported site, at charges of +3, +2, +1, 0, −1, −2 and −3. Where PBEsol left other forms near the best there, the lowest few were relaxed in r²SCAN too. Last, three in PBEsol began from the best structure of a nearby charge. That stage found no clearly lower state that is counted. Since the first supercell's size can decide between close structures, four more of them, at charges of −2 and −3, were relaxed in r²SCAN in a larger one too. No clearly lower state came of that. Each of three sites of Al had its own search through the charges. The numbers here are for the site Al1, on which the defect costs least in r²SCAN, to within 0.05 eV, at a charge of 0. Of the five sites that Al has, only three were calculated.", "The levels on the other sites are only for information, and are from r²SCAN's energies in the first supercell, counted from HSE06's valence-band top.", "Only the nearest neighbours are listed, so longer bonds may be left out.", "An element's sites are numbered in the order in which the structure lists them.", "Every value leaves out spin–orbit coupling, which in r²SCAN hardly changes the host's gap.", "The host was relaxed with its symmetry kept. On a coarser k-mesh that both codes took, VASP's gap with the supercell's PAW files differs from our DFT code's in HSE06 by −0.011 eV (−0.2%), and in DD-RSH-CAM by −0.041 eV (−0.8%). The conduction-band bottom is set by our DFT code's gap, so depths below it from VASP's cells would change by as much against VASP's own.", "DD-RSH-CAM's share of exact exchange comes from the electronic permittivity in r²SCAN, and wasn't made self-consistent. Fitted to the screening in the random-phase approximation on r²SCAN's bands, its inverse range is 1.43 Å⁻¹.", "The search can still miss a lower structure. In 91 settled defects of a random sample, twelve further random starting structures at each charge that they held lowered the least energy at some Fermi level by over 0.1 eV in 11, in r²SCAN's first supercell. The median of those falls was 0.4 eV (17% of the gap), and the largest 1.9 eV. Counting unstable charges too, 27 of 424 states fell by over 0.1 eV. This record's values include no such further random structures.", "To scale any error here, 0.1 eV is 2.2% of this crystal's gap in HSE06. The tests and other runs of ours that the methods' notes cite mostly used earlier builds of the programs."], "on r²SCAN": ["Aligned by the mean electrostatic potential, HSE06's valence-band top lies 0.63 eV below r²SCAN's, and its conduction-band bottom 0.09 eV above r²SCAN's, whose gap is 3.81 eV with the supercell's settings. Unless it is said below, a deep level stays put while those edges move, so its depth changes by that edge's shift.", "With r²SCAN, VASP also relaxed the states that are stable or nearly so in a larger supercell, of 128 atoms whose images lie 12.0 Å apart, and corrected them likewise. That changed their energies by +0.07 eV at +3, +0.12 eV at +2, +0.02 eV at +1, +0.04 eV at 0, +0.06 eV at −1, +0.10 eV at −2 and +0.15 eV at −3. The results include those changes, while the structures and the relaxation that follows a capture are the first cell's. Any other charge takes the change of the nearest one that was repeated. A still larger cell might move (+2/+1) by up to as much again, either way.", "At a charge of −1, with two unpaired electrons and 62% of the atoms' spin on one Pd, it has 4 N at 2.16 to 2.19 Å, where Al had 4 N at 1.89 to 1.92 Å. At a charge of −2, with one unpaired electron and 72% of the atoms' spin on one Pd, it has 4 N at 2.19 to 2.32 Å, where Al had 4 N at 1.89 to 1.92 Å. At a charge of 0, with three unpaired electrons and 54% of the atoms' spin on one Pd, it has 4 N at 2.12 Å, where Al had 4 N at 1.89 to 1.92 Å. At a charge of +1, with two unpaired electrons and 50% of the atoms' spin on one Pd, it has 4 N at 2.02 to 2.12 Å, where Al had 4 N at 1.89 to 1.92 Å. At a charge of −3, it has 4 N at 2.22 to 2.52 Å and 1 Al at 2.70 Å, where Al had 4 N at 1.89 to 1.92 Å, and lies 0.5 Å off the site.", "By these energies the crystal can't form from N₂ at 1000 K and 1 bar (−1.03 eV for N), so, of the growths that its competing phases allow, the one that needs the least of that gas is taken, whether or not it is the best. These energies put the crystal 45 meV per atom above its competing phases of other formulas, so it is taken as level with them, which narrows the chemical potentials' range or fixes them.", "At a charge of −1 the defect can capture a hole from the valence-band top, which frees 2.40 eV. The atoms then move, by 1.1 amu^½ Å in mass-weighted distance, and give 0.46 eV to phonons, so the emission peaks at 1.94 eV. Of that relaxation, 0.22 eV is the correction for the cell's size, mostly for the ions' polarisation beyond it. The motion and its forces are only those within the cell. By the forces that set off that motion, the phonons' mean energy is 72 meV, and so the Huang–Rhys factor is 6.5. That makes the band 0.43 eV wide at half its height in the cold, and 0.46 eV at 300 K. The two states' parabolas cross 2.0 eV up, which is the classical barrier to capture without light. Any error in HSE06's gap passes into these energies. Stiff modes rule the phonons' mean energy, so the Huang–Rhys factor is a lower bound. This isn't the light of a transition within Pd's own d or f shells, which wasn't calculated. In our tests of an earlier version of this method in GaN, emission peaks were 0.15 to 0.9 eV too low, or 4 to 26% of its gap.", "Where Pd has a partly filled d or f shell, its levels are less sure, since r²SCAN misplaces such a shell. That near the valence-band top, and at so high a charge, (+2/+1) may not lie in the gap at all, given the error of the correction for the cell's size.", "At a charge of +3, where it isn't stable, the last carriers may be the band's own, which only so small a cell holds near the defect. The size correction reaches 2.2 eV in the first supercell, so the energy at a charge of +3 and −3 is less sure. The level (+2/+1) lies inside r²SCAN's own valence band, and would leave the gap if it moved with that edge to HSE06's. Its structure at a charge of +2 isn't described here, and may differ by bonds that are broken or made. HSE06 often makes so wide a gap too narrow, by a few tenths of an eV or, in the widest, by over 2 eV, so levels may lie further from one edge or both than is given, and one just inside the true gap may be missed. The edges' error also passes into the formation energies of charged states, and of those with a shallow or localised carrier.", "The chemical potentials rest on energies at 0 K in r²SCAN, by our DFT code, of the elements, the host and any competing phases, each relaxed within its symmetry and searched for lower magnetic states in small cells. Those phases were picked from lists of known and predicted crystals by earlier calculations and learned potentials' estimates, so one may have been missed. Unmeasured cells that seem to be only the host with a little of the guest weren't counted."], "on HSE06": ["Our DFT code then relaxed the perfect cell and seven of the defect's structures in HSE06, on the same lattice. The perfect cell's atoms moved by up to 0.01 Å, which gained 0.01 eV, and the defect's structures were given the same moves beforehand. The valence-band top and the gap of 4.54 eV are HSE06's by our DFT code for the crystal's own cell, whose atoms were relaxed likewise, but on a k-mesh and with its symmetry kept. That widened the gap by 0.01 eV.", "At each structure's end our DFT code searched for a lower electronic state, with the net spin free. The atoms were held in that search, so it can miss a state that is lower only once they have moved. For the states that count it found none more than 0.03 eV lower.", "With r²SCAN, VASP also relaxed the states that are stable or nearly so in a larger supercell, of 128 atoms whose images lie 12.0 Å apart, and corrected them likewise. That changed their energies by +0.07 eV at +3, +0.12 eV at +2, +0.02 eV at +1, +0.04 eV at 0, +0.06 eV at −1, +0.10 eV at −2 and +0.15 eV at −3. HSE06 wasn't run in that cell, and its energies at those charges are given the same changes. A still larger cell might move a level by up to as much again, either way. Any other charge takes the change of the nearest one that was repeated.", "As the Fermi level rises through the gap, the defect's charge goes from +1 to 0, then −1, then −2, then −3. (+1/0) lies 0.89 eV above the valence-band top and 3.65 eV below the conduction-band bottom. (0/−1) lies 2.12 eV above the valence-band top and 2.42 eV below the conduction-band bottom. (−1/−2) lies 3.14 eV above the valence-band top and 1.40 eV below the conduction-band bottom. (−2/−3) lies 4.12 eV above the valence-band top and 0.42 eV below the conduction-band bottom.", "Counting from the valence-band top, the study from r²SCAN's energies, in HSE06's gap of 4.53 eV on r²SCAN's structure, has (+2/+1) at 0.25 eV; (+1/0) at 1.19 eV; (0/−1) at 2.40 eV; (−1/−2) at 3.38 eV; (−2/−3) at 4.15 eV.", "At a charge of −1, with two unpaired electrons and 56% of the atoms' spin on one Pd, it has 4 N at 2.16 Å, where Al had 4 N at 1.89 to 1.92 Å. At a charge of 0, with three unpaired electrons and 47% of the atoms' spin on one Pd, it has 4 N at 2.09 to 2.11 Å, where Al had 4 N at 1.89 to 1.92 Å. At a charge of −2, with one unpaired electron and 67% of the atoms' spin on one Pd, it has 4 N at 2.18 to 2.31 Å, where Al had 4 N at 1.89 to 1.92 Å. At a charge of +1, with two unpaired electrons and 41% of the atoms' spin on one Pd, it has 4 N at 1.98 to 2.10 Å, where Al had 4 N at 1.89 to 1.92 Å. At a charge of −3, it has 4 N at 2.21 to 2.52 Å, where Al had 4 N at 1.89 to 1.92 Å, and lies 0.4 Å off the site.", "The defect's own relaxation in HSE06 gained 0.08 eV at +3, 0.04 eV at +2, 0.03 eV at +1, 0.01 eV at 0, 0.01 eV at −1, 0.01 eV at −2 and 0.01 eV at −3.", "At a charge of 0 the defect can capture an electron from the conduction-band bottom, which frees 2.42 eV. The atoms then move, by 1.1 amu^½ Å in mass-weighted distance, and give 0.53 eV to phonons, so the emission peaks at 1.90 eV. Of that relaxation, 0.23 eV is the correction for the cell's size, mostly for the ions' polarisation beyond it. The motion and its forces are only those within the cell. By the forces that set off that motion, the phonons' mean energy is 80 meV, and so the Huang–Rhys factor is 6.6. That makes the band 0.48 eV wide at half its height in the cold, and 0.51 eV at 300 K. The two states' parabolas cross 1.7 eV up, which is the classical barrier to capture without light. Any error in HSE06's gap passes into these energies. Stiff modes rule the phonons' mean energy, so the Huang–Rhys factor is a lower bound. This isn't the light of a transition within Pd's own d or f shells, which wasn't calculated. This hybrid's light, as it's calculated here, wasn't checked against measurement.", "Where Pd has a partly filled d or f shell, its levels are less sure, since its starting structures and spins come from semilocal functionals, and a hybrid too can misplace such a shell.", "HSE06 often makes so wide a gap too narrow, by a few tenths of an eV or, in the widest, by over 2 eV, so levels may lie further from one edge or both than is given, and one just inside the true gap may be missed.", "The search can miss holes that are trapped on separate anions, and the hybrid was given a further start for them only where its notes say so, on one choice of atoms. So a state with several holes may lie lower than any here, by some tenths of an eV or more, which would move or add levels on the valence band's side."], "on DD-RSH-CAM": ["Our DFT code then relaxed the perfect cell and seven of the defect's structures in DD-RSH-CAM, on the same lattice. The perfect cell's atoms moved by up to 0.01 Å, which gained 0.01 eV, and the defect's structures were given the same moves beforehand. The valence-band top and the gap of 5.22 eV are DD-RSH-CAM's by our DFT code for the crystal's own cell, whose atoms were relaxed likewise, but on a k-mesh and with its symmetry kept. That widened the gap by 0.01 eV. DD-RSH-CAM's share of exact exchange falls from 100% at short range to 22% at long range, which is the inverse of the crystal's electronic permittivity, and is half way between at 0.3 Å.", "At each structure's end our DFT code searched for a lower electronic state, with the net spin free. The atoms were held in that search, so it can miss a state that is lower only once they have moved. For the states that count it found none more than 0.03 eV lower.", "With r²SCAN, VASP also relaxed the states that are stable or nearly so in a larger supercell, of 128 atoms whose images lie 12.0 Å apart, and corrected them likewise. That changed their energies by +0.07 eV at +3, +0.12 eV at +2, +0.02 eV at +1, +0.04 eV at 0, +0.06 eV at −1, +0.10 eV at −2 and +0.15 eV at −3. DD-RSH-CAM wasn't run in that cell, and its energies at those charges are given the same changes. A still larger cell might move a level by up to as much again, either way. Any other charge takes the change of the nearest one that was repeated.", "As the Fermi level rises through the gap, the defect's charge goes from +2 to +1, then 0, then −1, then −2, then −3. (+2/+1) lies 0.14 eV above the valence-band top and 5.07 eV below the conduction-band bottom. (+1/0) lies 1.16 eV above the valence-band top and 4.05 eV below the conduction-band bottom. (0/−1) lies 2.55 eV above the valence-band top and 2.66 eV below the conduction-band bottom. (−1/−2) lies 3.64 eV above the valence-band top and 1.58 eV below the conduction-band bottom. (−2/−3) lies 4.90 eV above the valence-band top and 0.31 eV below the conduction-band bottom.", "Counting from the valence-band top, the study from r²SCAN's energies, in HSE06's gap of 4.5 eV, has (+2/+1) at 0.25 eV; (+1/0) at 1.19 eV; (0/−1) at 2.40 eV; (−1/−2) at 3.38 eV; (−2/−3) at 4.15 eV. That puts (+2/+1) 4.28 eV, (+1/0) 3.34 eV, (0/−1) 2.13 eV, (−1/−2) 1.15 eV and (−2/−3) 0.38 eV below HSE06's conduction-band bottom.", "At a charge of −1, with two unpaired electrons and 62% of the atoms' spin on one Pd, it has 4 N at 2.17 Å, where Al had 4 N at 1.89 to 1.92 Å. At a charge of 0, with three unpaired electrons and 49% of the atoms' spin on one Pd, it has 4 N at 2.08 to 2.11 Å, where Al had 4 N at 1.89 to 1.92 Å. At a charge of −2, with one unpaired electron and 75% of the atoms' spin on one Pd, it has 4 N at 2.19 to 2.33 Å, where Al had 4 N at 1.89 to 1.92 Å. At a charge of +1, with two unpaired electrons and 77% of the atoms' spin on one Pd and two N, it has 4 N at 1.98 to 2.12 Å, where Al had 4 N at 1.89 to 1.92 Å. At a charge of −3, it has 4 N at 2.24 to 2.57 Å and 1 Al at 2.72 Å, where Al had 4 N at 1.89 to 1.92 Å, and lies 0.5 Å off the site.", "The defect's own relaxation in DD-RSH-CAM gained 0.11 eV at +3, 0.05 eV at +2, 0.03 eV at +1, 0.02 eV at 0, 0.02 eV at −1, 0.02 eV at −2 and 0.02 eV at −3.", "At a charge of 0 the defect can capture an electron from the conduction-band bottom, which frees 2.66 eV. The atoms then move, by 1.0 amu^½ Å in mass-weighted distance, and give 0.56 eV to phonons, so the emission peaks at 2.11 eV. Of that relaxation, 0.23 eV is the correction for the cell's size, mostly for the ions' polarisation beyond it. The motion and its forces are only those within the cell. By the forces that set off that motion, the phonons' mean energy is 82 meV, and so the Huang–Rhys factor is 6.8. That makes the band 0.50 eV wide at half its height in the cold, and 0.52 eV at 300 K. The two states' parabolas cross 2.0 eV up, which is the classical barrier to capture without light. Any error in DD-RSH-CAM's gap passes into these energies. Stiff modes rule the phonons' mean energy, so the Huang–Rhys factor is a lower bound. This isn't the light of a transition within Pd's own d or f shells, which wasn't calculated. This hybrid's light, as it's calculated here, wasn't checked against measurement.", "Where Pd has a partly filled d or f shell, its levels are less sure, since its starting structures and spins come from semilocal functionals, and a hybrid too can misplace such a shell. That near the valence-band top, and at so high a charge, (+2/+1) may not lie in the gap at all, given the error of the correction for the cell's size.", "The search can miss holes that are trapped on separate anions, and the hybrid was given a further start for them only where its notes say so, on one choice of atoms. So a state with several holes may lie lower than any here, by some tenths of an eV or more, which would move or add levels on the valence band's side."]}, "run_times": ["HSE06 single point, with a search for lower states, in our DFT code, 2 runs (64 atoms): 89 to 280 s each on 8 vCPUs (AMD EPYC).", "HSE06 relaxation, with a search for lower states, in our DFT code, 8 runs (64 atoms): 68 to 1,832 s each on 8 vCPUs (AMD EPYC, Intel Xeon).", "HSE06 band edges of the host in our DFT code (16 atoms): 20 s on 16 vCPUs (AMD EPYC).", "HSE06 relaxation of the host's own cell in our DFT code (16 atoms): 82 s on 8 vCPUs (Intel Xeon).", "HSE06 band edges of the host in our DFT code (16 atoms): 69 s on 8 vCPUs (Intel Xeon).", "DD-RSH-CAM single point, with a search for lower states, in our DFT code, 2 runs (64 atoms): 201 to 626 s each on 8 vCPUs (AMD EPYC).", "DD-RSH-CAM relaxation, with a search for lower states, in our DFT code, 8 runs (64 atoms): 85 to 1,146 s each on 8 vCPUs (AMD EPYC).", "DD-RSH-CAM band edges of the host in our DFT code (16 atoms): 29 s on 16 vCPUs (AMD EPYC).", "DD-RSH-CAM relaxation of the host's own cell in our DFT code (16 atoms): 123 s on 8 vCPUs (Intel Xeon).", "DD-RSH-CAM band edges of the host in our DFT code (16 atoms): 55 s on 8 vCPUs (Intel Xeon).", "HSE06 single point of a reference in our DFT code, 2 runs (1 atoms): 12 to 34 s each on 8 vCPUs (AMD EPYC, Intel Xeon).", "r²SCAN single point, with a search for lower states, in our DFT code, 7 runs (64 atoms): 17 to 101 s each on 8 vCPUs (AMD EPYC, Intel Xeon).", "r²SCAN single point of a reference in our DFT code, 2 runs (1 atoms): 3 s each on 8 vCPUs (AMD EPYC).", "G₀W₀ of the host in our DFT code (16 atoms): 14 s on 16 vCPUs (AMD EPYC).", "G₀W₀ of a doped supercell in our DFT code (64 atoms): 33 s on 16 vCPUs (AMD EPYC)."]}